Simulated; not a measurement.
{"formula": "VRh5Zn4", "space_group": "P4/mmm", "property": "relaxed structure and formation energy", "method": {"name": "r²SCAN", "program": "dft", "known_error": "On magnetic metals in our tests, it missed measured formation enthalpies by 0.08 eV per atom and volumes by 2% on average. Its competing phases and elements may have used any of our builds. Put on one zero, their energies agreed within 0.13 meV per atom in nine of ten, but about one magnetic run in fifty ended in another state."}, "notes": ["A learned potential took the relaxation's first steps, and DFT finished it. No distortion of lower symmetry was looked for, except any that an order of spins or orbitals brings, so the crystal may be unstable against one.", "The hull is built from a list of measured and predicted phases of these elements, in the same method. Most of those were relaxed by a learned potential and then loosely by DFT, which in a few left the potential's cell as it was.", "In our tests the cohesive energies of 22 transition metals missed by 0.4 eV per atom on average, and a compound carries its elements' errors in proportion.", "The states at the Fermi level are averaged over about 0.1 eV.", "A label such as Rh1 counts that element's sites, in the structure's order.", "The formation energy is relative to bcc V, fcc Rh and hcp Zn.", "Our list of phases has no other structure of this formula, so none was compared.", "r²SCAN can give a metal moments that are too large, or that the real one lacks, and can choose the wrong order."], "caution": "Some of these results are doubtful; see the notes after them.", "structure": {"cell": {"a": 2.991, "c": 14.919}, "sites": [["V", "1a", 0, 0, 0], ["Rh", "1d", 0.5, 0.5, 0.5], ["Rh", "2h", 0.5, 0.5, 0.0981], ["Rh", "2h", 0.5, 0.5, 0.3001], ["Zn", "2g", 0, 0, 0.2038], ["Zn", "2g", 0, 0, 0.4009]], "relaxed_in": "r²SCAN", "before_relaxation": {"source": "a calculated one from the Open Quantum Materials Database", "space_group": "P4/mmm", "cell": {"a": 3.026, "c": 15.014}, "sites": [["V", "1a", 0, 0, 0], ["Rh", "1d", 0.5, 0.5, 0.5], ["Rh", "2h", 0.5, 0.5, 0.0968], ["Rh", "2h", 0.5, 0.5, 0.2993], ["Zn", "2g", 0, 0, 0.203], ["Zn", "2g", 0, 0, 0.4004]]}}, "values": {"formation_energy_eV_per_atom": -0.473, "energy_above_hull_meV_per_atom": 41, "cohesive_energy_eV_per_atom": 4.25, "band_gap_eV": 0.0, "states_at_fermi_level_per_eV_per_atom": 0.55, "unenhanced_sommerfeld_coefficient_mJ_per_K2_per_mol_of_atoms": 1.3, "density_g_per_cm3": 10.29, "volume_Å3_per_atom": 13.34, "magnetic_order": "ferromagnetic", "kind_of_order_is_decided_in_this_method": false, "net_moment_μB_per_formula_unit": 0.84, "dimensions_of_bonding": 3, "is_polar": false, "nearest_neighbours_Å": {"Rh–Zn": 2.56, "V–Rh": 2.57}, "neighbours": {"V": "8 Rh at 2.57 Å, 4 V at 2.99 Å and 2 Zn at 3.04 Å", "Rh1": "8 Zn at 2.58 Å and 6 Rh (2 at 2.98 and 4 at 2.99 Å)", "Rh2": "4 V at 2.57 Å, 4 Zn at 2.64 Å and 6 Rh (1 at 2.93, 4 at 2.99 and 1 at 3.01 Å)", "Rh3": "8 Zn (4 at 2.56 and 4 at 2.59 Å) and 6 Rh (1 at 2.98, 4 at 2.99 and 1 at 3.01 Å)", "Zn1": "8 Rh (4 at 2.56 and 4 at 2.64 Å), 5 Zn (1 at 2.94 and 4 at 2.99 Å) and 1 V at 3.04 Å", "Zn2": "8 Rh (4 at 2.58 and 4 at 2.59 Å) and 6 Zn (1 at 2.94, 1 at 2.96 and 4 at 2.99 Å)"}, "lowest_mixture_of_other_formulas": [{"formula": "VRh6Zn5", "space_group": "Cmmm", "share_of_atoms": 0.6, "formation_energy_eV_per_atom": -0.51, "structure_is_from": "Alexandria"}, {"formula": "VRh4Zn3", "space_group": "R-3m", "share_of_atoms": 0.4, "formation_energy_eV_per_atom": -0.518, "structure_is_by_analogy": true}], "energy_above_that_mixture_meV_per_atom": 41}, "notes_on_the_results": {"notes": ["The magnetic order is undecided, since the lowest states are too close to rank with confidence."]}, "run_times": {"relaxation_and_ground_state": ["The learned potential PET-OMat, first guess at the structure, which DFT may not use (10 atoms): 10 s on 4 vCPUs (AMD EPYC).", "r²SCAN single point, 7 runs (10 atoms): from 11 s (64 k-points, spin-polarised) to 42 s (676 k-points, spin-polarised) on 4 vCPUs (AMD EPYC), summing to 2.8 min.", "r²SCAN single point, 10 runs (spin-polarised): from 13 s (20 atoms, 162 k-points, light settings) to 2.5 min (40 atoms, 288 k-points) on 16 vCPUs (AMD EPYC), summing to 8.0 min.", "r²SCAN relaxation, 5 runs (spin-polarised): from 14 s (10 atoms, 288 k-points, 6 steps) to 4.9 min (40 atoms, 288 k-points, 6 steps) on 16 vCPUs (AMD EPYC), summing to 11 min.", "r²SCAN single point (20 atoms, 196 k-points, spin-polarised, light settings): 36 s on 16 vCPUs (AMD EPYC).", "r²SCAN single point with band energies (10 atoms, 1,152 k-points, bands at 169 k-points, spin-polarised): 25 s on 16 vCPUs (AMD EPYC).", "Together these used 5.5 vCPU-hours."]}}